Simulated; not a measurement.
{"formula": "MnP4O12", "space_group": "P2_1/c", "property": "magnetic ground state among collinear orders", "method": {"name": "r²SCAN+U (U = 1.7 eV on Mn)", "program": "dft", "known_error": "On oxides and halides with a U in our tests, it told rightly whether a magnet has a net moment or is an antiferromagnet in 158 of 184, missed measured ordered moments by 0.3 μB on average, and gave an order to 10 of 11 that really have none. Its competing phases and elements may have used any of our builds. Put on one zero, their energies agreed within 0.13 meV per atom in nine of ten, but about one magnetic run in fifty ended in another state."}, "notes": ["The moments are spins alone, and a site's is that within a sphere whose radius is about 0.4 of its atom's shortest bond.", "In our tests on oxides, the gap in r²SCAN with a U missed measured ones by 0.5 eV on average, and was about as often too wide as too narrow."], "caution": "Some of these results are doubtful; see the notes after them.", "values": {"magnetic_order": "ferromagnetic", "kind_of_order_is_decided_in_this_method": false, "net_moment_μB_per_formula_unit": 3.0, "magnetisation_T": 0.17, "site_moments_μB": {"Mn": 2.54}, "list_of_orders": [{"order": "parallel spins", "energy_meV_per_magnetic_atom": 0}, {"order": "spins opposed in none of the Mn–Mn pairs at 5.99 Å, all at 7.00 Å and all at 7.08 Å", "energy_meV_per_magnetic_atom": 0.4}, {"order": "spins opposed in 1/4 of the Mn–Mn pairs at 5.99 Å, half at 7.00 Å and none at 7.08 Å", "energy_meV_per_magnetic_atom": 1.5}, {"order": "spins opposed in half of the Mn–Mn pairs at 5.99 Å, none at 7.00 Å and none at 7.08 Å", "energy_meV_per_magnetic_atom": 2.9}, {"order": "spins opposed in all of the Mn–Mn pairs at 5.99 Å, none at 7.00 Å and none at 7.08 Å", "energy_meV_per_magnetic_atom": 5.8}]}, "structure": {"cell": {"a": 7, "b": 8.643, "c": 8.283, "beta": 125.56}, "sites": [["Mn", "2a", 0, 0, 0], ["P", "4e", 0.2086, 0.2422, 0.3485], ["P", "4e", 0.4533, 0.0667, 0.7417], ["O", "4e", 0.0201, 0.172, 0.1507], ["O", "4e", 0.1252, 0.1153, 0.892], ["O", "4e", 0.2985, 0.5723, 0.7043], ["O", "4e", 0.2986, 0.1156, 0.5105], ["O", "4e", 0.3588, 0.5737, 0.2665], ["O", "4e", 0.4254, 0.2154, 0.8448]], "relaxed_in": "r²SCAN+U (U = 1.7 eV on Mn)", "starting_structure": "a calculated one from the Alexandria database"}, "ground_state": {"method": "r²SCAN+U", "program": "dft", "energy_above_hull_meV_per_atom": 41}, "notes_on_the_results": {"notes": ["By their coarse meshes of k-points, the list's energies can be several meV off.", "Another structure of this formula, one from the Materials Project in space group Pbcn, lies 10 meV per atom below the crystal.", "The magnetic order is undecided, since the lowest states are too close to rank with confidence. One of them has opposed spins and no net moment, and the values are for another.", "This is the lowest state found from ten collinear starts. The list's distances and energies, per Mn, are from rougher runs with fewer k-points, on the structure relaxed from parallel spins. With the full k-points, and relaxed only where that promised a gain, the best other state lies 0.4 meV per Mn higher. In the rougher runs, an opposed order at +2.9 meV per Mn has a gap in r²SCAN+U that is 0.17 eV wider than parallel spins'. The list leaves out further states, from +2.9 up."]}}